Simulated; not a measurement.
{"formula": "BiVO4", "space_group": "I4_1/a", "property": "point defect", "of": {"defect": "interstitial H"}, "method": {"name": "r²SCAN supercell at one k-point, searched from several starting structures in PBEsol, corrected for its size, and set against HSE06's band edges", "program": "VASP 6.6.1, with our DFT code for the band edges and the permittivity, and pydefect 0.10.1 for the correction", "known_error": "This sort of defect wasn't checked systematically, but donors' levels deeper than 0.1 eV were 0.4 eV from measured ones on average, and anion vacancies' 0.6 eV; formation energies were 0.5 eV off for Schottky and Frenkel pairs, nearly all in halides, and a like calculation of neutral oxygen vacancies was 0.8 eV off."}, "notes": ["Charges from +1 to −1 were calculated, in a supercell of 60 atoms whose images lie 10.0 Å apart. There, at one mean-value k-point, away from Γ, VASP relaxed twelve defect structures with PBEsol, and then, with r²SCAN, the best at each charge that the defect held. A relaxation stops, often at its first step in the second functional, once it is predicted to gain under 4 meV more in the first or 8 meV in the second, and that gain is counted. One that runs out of steps may have up to 50 meV left. The size correction (after Kumagai and Oba) uses a static permittivity of 67 to 90 by axis.", "Only its likeliest places were calculated, so a lower one may have been missed. Only the nearest neighbours are listed, so longer bonds may be left out. In such a compound of Bi and V, HSE06's gap may be too wide as well as too narrow, and the levels' depths err with it. The edges' error also passes into the formation energies of charged states, and of those with a shallow or localised carrier.", "The remaining notes are on the crystal's structure and ground state.", "With spin–orbit coupling a gap in r²SCAN is usually too narrow, so it needn't be nearer the real one than the gap without."], "values": {"host_band_gap_eV": 3.29, "stable_charges": [1, 0], "transition_levels": [{"charges": "+1/0", "above_valence_band_eV": 2.43, "below_conduction_band_eV": 0.86}], "formation_energy_with_fermi_level_at_valence_band_top_eV": {"+1": -1.33, "0": 1.1, "-1": 5.0}, "formation_energy_with_fermi_level_in_mid_gap_eV": 0.32, "growth_for_these_energies": {"favours_the_defect": "most", "chemical_potentials_from_elements_at_0_K_eV": {"H": -0.71}, "in_equilibrium_with": ["H₂ gas at 1000 K and 1 bar"]}, "unpaired_electrons": {"+1": 0, "0": 1}, "capture_of_a_carrier": {"charge_before": 0, "captures": "hole", "zero_phonon_line_eV": 2.43, "relaxation_energy_eV": 0.86, "mean_phonon_energy_meV": 76, "huang_rhys_factor": 11.3, "classical_barrier_to_nonradiative_capture_eV": 0.72, "emission_peak_if_radiative_eV": 1.57, "emission_width_at_300_K_eV": 0.63}}, "structure": {"origin_choice": 2, "cell": {"a": 5.121, "c": 11.621}, "sites": [["Bi", "4a", 0, 0.25, 0.125], ["V", "4b", 0, 0.25, 0.625], ["O", "16f", 0.1391, 0.0011, 0.7037]], "relaxed_in": "r²SCAN", "starting_structure": "a calculated one from the Materials Project"}, "ground_state": {"method": "r²SCAN", "program": "our DFT code", "energy_above_hull_meV_per_atom": 0, "magnetic_order": "none"}, "notes_on_the_results": {"notes": ["Aligned by the mean electrostatic potential, HSE06's valence-band top lies 0.46 eV below r²SCAN's, and its conduction-band bottom 0.42 eV above r²SCAN's, whose gap is 2.41 eV with the supercell's settings. These values leave out spin–orbit coupling, which narrows the ground state's gap by 0.14 eV. Unless it is said below, a deep level stays put while those edges move, so its depth changes by that edge's shift.", "At a charge of +1, it has 1 O at 1.05 Å. At a charge of 0, with one unpaired electron and 81% of the atoms' spin on one V, it has 1 O at 1.00 Å.", "At a charge of −1 it or the atoms near it can rearrange, but the best such structure that was found misses being stable by 0.61 eV where it comes nearest: it has 1 V at 1.57 Å.", "At a charge of 0 the defect can capture a hole from the valence-band top, which frees 2.43 eV. The atoms then move, by 2.8 amu^½ Å in mass-weighted distance, and give 0.86 eV to phonons, so the emission peaks at 1.57 eV. Of that relaxation, 0.27 eV is the correction for the cell's size, mostly for the ions' polarisation beyond it. The motion and its forces are only those within the cell. By the forces that set off that motion, the phonons' mean energy is 76 meV, and so the Huang–Rhys factor is 11. That makes the band 0.60 eV wide at half its height in the cold, and 0.63 eV at 300 K. The two states' parabolas cross 0.72 eV up, which is the classical barrier to capture without light. Any error in HSE06's gap passes into these energies. Stiff modes rule the phonons' mean energy, so the Huang–Rhys factor is a lower bound. In our tests in GaN, this method's emission peaks were 0.15 to 0.9 eV too low.", "H₂ is taken as no richer than at 1000 K and 1 bar, and all else is at 0 K. Steam and hydrogen's other gaseous compounds are counted only as solids at 0 K, so in a crystal that hydrogen reduces easily the true formation energy is higher. With the Fermi level less than 1.33 eV above the valence-band top its energy is below zero, so it would form until it had pushed the Fermi level back.", "The remaining notes are on the crystal's structure and ground state.", "The crystal's relaxation began in space group C2/c with 12 atoms in the primitive cell, and ended within 0.03 Å of the higher symmetry of space group I4_1/a.", "Without spin–orbit coupling, a wide gap in r²SCAN of an oxide of Bi is typically within about 10% of the measured edge of absorption."]}, "run_times": {"this_property": ["Our DFT code, r²SCAN single point, 2 runs (12 atoms): 6 s (75 k-points) and 16 s (256 k-points) on 4 vCPUs (AMD EPYC).", "Our DFT code, r²SCAN single point with band energies (12 atoms, 75 k-points, bands at 125 k-points): 9 s on 16 vCPUs (AMD EPYC).", "Our DFT code, r²SCAN single point with band energies (12 atoms, 128 k-points, bands at 4 k-points): 12 s on 4 vCPUs (AMD EPYC).", "Our DFT code, HSE06 single point with band energies (12 atoms, 75 k-points, bands at 7 k-points): 92 s on 16 vCPUs (AMD EPYC).", "Our DFT code, r²SCAN DFPT Γ-point phonons, permittivity and Born charges with their ground state (12 atoms, 96 k-points, further k-points of its own for the field's response): 28 s on 16 vCPUs (AMD EPYC).", "Our DFT code, r²SCAN DFPT Γ-point phonons with their ground state (12 atoms, 384 k-points): 54 s on 16 vCPUs (AMD EPYC).", "pydefect, finite-size charge corrections, 14 runs: 2 to 3 s each on 4 vCPUs (AMD EPYC), summing to 31 s.", "Its runs, timed or not, include those on the perfect crystal, and any on an element, but not those behind its hull of competing phases."]}}